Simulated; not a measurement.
{"formula": "Cs4NaPa3Se8", "space_group": "R-3m", "property": "band gap", "method": {"name": "HSE06, without phonons or spin–orbit coupling", "program": "dft", "known_error": "In our tests HSE06 left no gap in two magnets that are measured to have one of about 1 eV or more."}, "notes": ["The calculation keeps the crystal's symmetry, so it could miss a gap that needs orbitals or charges to order, or atoms to pair.", "The remaining notes are on the crystal's structure and ground state.", "Few compounds of Pa have been made, so a missing competing phase is likelier than usual.", "A partly filled 5f shell has several states in r²SCAN, and a calculation can end in one that is up to 0.1 eV per atom above the lowest, with another gap and another ranking of the magnetic orders.", "r²SCAN puts the filled 5f levels of protactinium too high and the empty ones too low, so the real gap may be much wider than r²SCAN's.", "r²SCAN+rVV10 can choose the wrong magnetic order, or give one to a crystal that really has none."], "caution": "Some of these results are doubtful; see the notes after them.", "structure": {"cell": {"a": 8.609, "c": 24.966}, "sites": [["Cs", "3a", 0, 0, 0], ["Cs", "9e", 0.5, 0, 0], ["Na", "3b", 0, 0, 0.5], ["Pa", "9d", 0.5, 0, 0.5], ["Se", "6c", 0, 0, 0.2305], ["Se", "18h", 0.1594, 0.8406, 0.104]], "relaxed_in": "r²SCAN+rVV10", "starting_structure": "a calculated one from the Alexandria database"}, "values": {"band_gap_eV": 0.0}, "ground_state": {"method": "r²SCAN+rVV10", "program": "dft", "energy_above_hull_meV_per_atom": 6, "band_gap_eV": 0.17, "band_gap_with_spin_orbit_eV": 0.12, "magnetic_order": "antiferromagnetic"}, "notes_on_the_results": {"notes": ["HSE06 closes the semilocal gap, though in our runs on magnetic salts it nearly always widened so narrow a gap, so its electrons may have settled in another state.", "The valence and conduction bands overlap, by at least 0.12 eV.", "HSE06's state is the lower of two that were found with the d or f orbitals filled differently, by 3 meV per atom.", "The remaining notes are on the crystal's structure and ground state.", "The ground state's moments on protactinium are the spins alone, without the orbital moments that spin–orbit coupling brings. The real moments on protactinium, and their order, may be quite different, or they may vanish.", "In its magnetic order, a distortion strains the crystal by up to 0.5% and shifts atoms by up to 0.05 Å, which is averaged out in the structure that is given.", "The ground state's band edges weren't searched for again with spin–orbit coupling, so its gap with that may be too wide."]}, "run_times": {"this_property": ["HSE06 single point with band energies, 2 runs (32 atoms, 6 k-points, bands at 8 k-points, spin-polarised): 53 to 69 min each on 32 vCPUs (Intel Xeon).", "PBEsol+U single point, with its SCF unconverged, 2 runs (32 atoms, 4 k-points, spin-polarised): 6.4 to 13 min each on 4 vCPUs (Intel Xeon).", "PBEsol+U single point (32 atoms, 4 k-points, spin-polarised): 4.4 min on 16 vCPUs (Intel Xeon).", "PBEsol+U single point (32 atoms, 4 k-points, spin-polarised): 2.5 min on 4 vCPUs (Intel Xeon).", "PBEsol+U search for the lowest filling of the orbitals (32 atoms, 4 k-points, spin-polarised, light settings): 13 min on 16 vCPUs (Intel Xeon).", "Together these used 71 vCPU-hours."]}}